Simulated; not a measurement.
{"property": "core-level binding energies and their shifts (XPS)", "surface": "hydroxylated wurtzite ZnO(0001), with 5.6 bridging OH per nm²", "species": "What this step leaves on the surface.", "step": "Surface group's replacement, on hydroxylated wurtzite ZnO(0001), with 5.6 bridging OH per nm²: CF₃COOH replaces a surface OH with O₂CCF₃, releasing H₂O", "equation": "OH* + CF₃COOH → O₂CCF₃* + H₂O", "notation": "A star marks what is bound to the surface.", "molecules": ["CF₃COOH, trifluoroacetic acid", "H₂O, water"], "structure_from": "r²SCAN+rVV10 in our DFT code relaxed it, after a search with a learned potential. In that functional the step's energy is -1.37 eV, where a negative one is downhill. That doesn't show that the step occurs, and the product may have lower forms.", "series": ["Core levels after a step on several surfaces: CF₃COOH replaces a surface OH with O₂CCF₃, releasing H₂O, changing the surface", "Core levels after a step on hydroxylated wurtzite ZnO(0001), with 5.6 bridging OH per nm²: HY replaces a surface OH with Y, releasing H₂O, changing the molecule HY"], "slab": "The slab was cut from the bulk crystal, with 4 bilayers, of which the lowest 2 are held. It has one OH for every two top Zn, at places that were sought with the learned potential PET-MAD and ranked in r²SCAN+rVV10. Its back has H on half of the O, which fills its bands. Here its cell has 55 O, 48 Zn, 11 H, 2 C and 3 F in all, on 1.08 nm², which makes 0.92 of the added species per nm². The slab is undoped, so the field of the crystal's spontaneous polarisation isn't screened by carriers.", "definition": "A binding energy is the energy that takes one electron out of that atom's core shell, with the other electrons relaxed and the nuclei held, as in the main line of an X-ray photoelectron spectrum (XPS). It counts from the clean face's vacuum level, with the substrate's own lines held where they are on the clean face, as spectra are aligned in practice. A measured spectrum counts from the sample's Fermi level, and so lies several eV lower, so it's the distances between the lines here, the substrate's included, that compare with one. A shift is this line less the other, so that a positive one is a higher binding energy. Its initial-state part is the change in the depth of the shell's Kohn–Sham level without a hole, and its final-state part is the rest, which is negative where the hole is better screened. Satellites, multiplets and vibrations are left out.", "method": "Plane-wave PAW DFT in VASP 6.6.1, in r²SCAN, HSE06 and PBEsol, all on that one structure, with a cutoff of 450 eV, real-space projectors, Gaussian smearing of 0.05 eV, the Γ point, and the Coulomb kernel cut off across the vacuum. The PAW files are O, Zn, H, C and F. Each energy is the difference of two self-consistent total energies, with and without the hole (ΔSCF). The hole is spherical and has no spin, and the rest of the core is frozen. The runs have no spin. The electron leaves the slab. Our own classical correction turns the thin slab, with a hole in every cell, into a thick solid with one hole. It treats the hole as a charge in a layered dielectric (after Komsa and Pasquarello, Phys. Rev. Lett. 110, 095505, 2013), whose permittivity is the slab's own answer to a field in r²SCAN. With a hole the bands' fillings are held, with few or no empty bands, so VASP's warnings of too few bands and of their order are expected. The energy is minimised until a step gains under 3 meV, or for at most 16 steps (twice, if those still gain over 30), in PBEsol from the ground state's orbitals, and then in each other functional from the last one's. That aims at the state which grows out of the ground state, though where the hole pulls an empty level down, electrons can drift into it. Charges are Bader's, from critic2, and count the hole's own. They're only a rough guide to a shift, since a hole makes its atom's basin swell, and the border between two atoms of one element moves easily. So a species' gain of Bader electrons overstates what the hole draws from the slab, most of all where its atom is bonded to the surface. A bond here is a distance within about 0.4 Å of the sum of two covalent radii.", "scale": "The calculation gives only differences, so each functional is made to match one measured line of each element, which no shift depends on: O 1s at 539.9 eV in H2O gas (as given by Ozaki et al., 2016); F 1s at 694.31 eV in HF gas (as given by Beach, 1985); C 1s at 290.84 eV in CH4 gas (as given by Wang and Chong, 2025); Zn 2p3/2 at 1021.8 eV from the Fermi level in zinc (as given by the X-Ray Data Booklet), with HSE06 made to match r²SCAN on ZnMe2 gas instead. ", "known_errors": "Our lab check was on OH, water and small molecules on oxides, half of them on TiO₂. r²SCAN missed 14 measured shifts between two lines of one element in one sample by 0.30 eV on average, or 11% of their mean size (HSE06 by 0.31 eV and PBEsol by 0.29 eV), and by 1.1 at most, and had the right sign in 14 of the 14 of 0.2 eV or more. It missed 4 distances between lines of unlike elements by 0.34 eV on average, or 0.16% (HSE06 by 0.26 eV and PBEsol by 0.53 eV), and by 0.5 at most. That met our own marks. It had no case like this one, with such a species on this sort of substrate, so these values' errors may be larger. The scale of Zn is set in a metallic crystal, and carries over to other materials less well. On such scales r²SCAN's binding energies of gases were off from measurements by -0.1 to +0.1 eV for Sn, -1.2 to -0.3 eV for Ti, -1.1 to -0.3 eV for Cr, +0.3 to +0.4 eV for Fe and +0.2 to +0.9 eV for Co (at most 0.3%), and no other element was tested. A distance between such a line and another element's has that error too, and shifts between like compounds should be surer. On the molecules by which we chose the PAW files, r²SCAN's shifts differed on average from those of all-electron PySCF, whose whole core relaxes, by 0.03 eV for O (2%; 8 molecules; 0.05 eV in the final-state part alone), 0.03 eV for F (3%; 8 molecules; 0.01 eV in the final-state part alone), 0.05 eV for C (1%; 10 molecules; 0.03 eV in the final-state part alone) and 0.14 eV for Zn (6%; 3 molecules; 0.29 eV in the final-state part alone). In tests on a few insulators and semiconductors, a line moved by 0.03 eV on average and 0.16 at most with the holes twice as far apart, at the same coverage (21 holes, in PBEsol); by 0.03 eV on average and 0.10 at most with a thicker slab (9 holes, in PBEsol); by 0.01 eV on average and 0.08 at most with a finer k-mesh (15 holes, in PBEsol); by 0.03 eV on average and 0.13 at most with a cutoff of 600 eV and exact projectors (9 holes, in r²SCAN). Between our thin slabs of one compound, the distance of the substrate's own lines from each other varies by up to about 0.4 eV (0.7 in SrTiO₃). No shift of a surface species from a free molecule was checked against measurements, and such a one also has the error of the face's vacuum level. The lines are for this coverage, and include the field of the species in the other cells. In three PBEsol tests outside metals, a quarter of the coverage moved a line by 0.14 to 0.37 eV, or 14 to 27% of the species' change to the vacuum level. A line also depends on its structure: bonds 0.02 Å shorter moved one molecule's Hf 4f by 0.22 eV.", "substrate": {"about": "Its own lines are of a hole on one atom near the clean slab's middle, which is only 5 Å under its outermost atoms, moved by their initial-state shifts to the mean of that element's atoms there.", "doubt": "This polar slab has a field of its own, which tilted the inner levels by about 0.14 eV a bilayer in a PBEsol test of one ending. That lowers the top's lines against the substrate's own by roughly 0.2 eV, which isn't taken out, and can be most of a shift.", "binding_energy_eV": {"Zn 2p3/2": {"r²SCAN": 1024.07, "HSE06": 1024.06, "PBEsol": 1024.09}, "O 1s": {"r²SCAN": 533.28, "HSE06": 533.11, "PBEsol": 533.52}}, "standard_deviation_of_those_atoms'_levels_in_r²SCAN_eV": {"Zn": 0.13, "O": 0.07}, "electronic_permittivity_in_the_slab's_middle_in_r²SCAN": 4.5, "change_of_the_vacuum_level_from_the_clean_face's_in_r²SCAN_eV": 1.07}, "lines": [{"line": "O 1s", "atom": "O1", "which_is": "O in C2F3O2, bonded to C, and to Zn of the surface", "atoms_like_it_with_itself": 2, "bond_lengths_ang": {"C": [1.24], "surface Zn": [2.14]}, "height_over_the_clean_face's_outermost_heavy_atom_ang": 0.7, "binding_energy_eV": {"r²SCAN": 535.71, "HSE06": 535.71, "PBEsol": 535.68}, "shifts": [{"from": "the substrate's own line", "eV": {"r²SCAN": 2.44, "HSE06": 2.6, "PBEsol": 2.15}, "initial-state_part_in_r²SCAN_eV": 1.19, "final-state_part_in_r²SCAN_eV": 1.25}, {"from": "free CF3COOH's O bonded to C", "eV": {"r²SCAN": -3.75, "HSE06": -3.79, "PBEsol": -3.8}, "initial-state_part_in_r²SCAN_eV": -1.78, "final-state_part_in_r²SCAN_eV": -1.97}], "in_r²SCAN": {"bader_charge_without_and_with_the_hole_e": [-1.23, -0.72], "species'_gain_of_bader_electrons_with_the_hole": 0.18, "range_of_the_like_atoms'_initial-state_shifts_from_this_one_eV": [0.0, 0.06], "correction_for_the_hole's_images_already_included_eV": 3.16}}, {"line": "F 1s", "atom": "F2", "which_is": "F in C2F3O2, bonded to C", "atoms_like_it_with_itself": 3, "bond_lengths_ang": {"C": [1.34]}, "height_over_the_clean_face's_outermost_heavy_atom_ang": 3.3, "binding_energy_eV": {"r²SCAN": 692.05, "HSE06": 692.15, "PBEsol": 691.97}, "shifts": [{"from": "free CF3COOH's F bonded to C", "eV": {"r²SCAN": -2.52, "HSE06": -2.47, "PBEsol": -2.57}, "initial-state_part_in_r²SCAN_eV": -1.48, "final-state_part_in_r²SCAN_eV": -1.04}], "in_r²SCAN": {"bader_charge_without_and_with_the_hole_e": [-0.67, 0.07], "species'_gain_of_bader_electrons_with_the_hole": 0.12, "range_of_the_like_atoms'_initial-state_shifts_from_this_one_eV": [-0.01, 0.08], "correction_for_the_hole's_images_already_included_eV": 3.62}}, {"line": "C 1s", "atom": "C3", "which_is": "C in C2F3O2, bonded to 2 O and C", "atoms_like_it_with_itself": 1, "bond_lengths_ang": {"O": [1.24, 1.25], "C": [1.55]}, "height_over_the_clean_face's_outermost_heavy_atom_ang": 1.1, "doubt": "Its energy was slow to settle, probably as electrons drifted into a level that the hole pulls down. So every functional's value may include some or all of that transfer, and a measured line may be split, or lie higher. ", "binding_energy_eV": {"r²SCAN": 292.16, "HSE06": 292.61, "PBEsol": 292.02}, "shifts": [{"from": "free CF3COOH's C bonded to 2 O and C", "eV": {"r²SCAN": -4.24, "HSE06": -4.04, "PBEsol": -4.22}, "initial-state_part_in_r²SCAN_eV": -1.95, "final-state_part_in_r²SCAN_eV": -2.29}], "in_r²SCAN": {"bader_charge_without_and_with_the_hole_e": [1.79, 0.56], "species'_gain_of_bader_electrons_with_the_hole": 0.44, "correction_for_the_hole's_images_already_included_eV": 3.03}}, {"line": "C 1s", "atom": "C4", "which_is": "C in C2F3O2, bonded to 3 F and C", "atoms_like_it_with_itself": 1, "bond_lengths_ang": {"F": [1.33, 1.34, 1.36], "C": [1.55]}, "height_over_the_clean_face's_outermost_heavy_atom_ang": 2.6, "doubt": "Its energy was slow to settle, probably as electrons drifted into a level that the hole pulls down. So every functional's value may include some or all of that transfer, and a measured line may be split, or lie higher. ", "binding_energy_eV": {"r²SCAN": 296.08, "HSE06": 296.41, "PBEsol": 295.83}, "shifts": [{"from": "free CF3COOH's C bonded to 3 F and C", "eV": {"r²SCAN": -3.06, "HSE06": -2.97, "PBEsol": -3.09}, "initial-state_part_in_r²SCAN_eV": -1.7, "final-state_part_in_r²SCAN_eV": -1.36}], "in_r²SCAN": {"bader_charge_without_and_with_the_hole_e": [1.85, 0.93], "species'_gain_of_bader_electrons_with_the_hole": 0.16, "correction_for_the_hole's_images_already_included_eV": 3.48}}, {"line": "Zn 2p3/2", "atom": "Zn5", "which_is": "surface Zn bonded to 4 O, and to O of the species", "atoms_like_it_with_itself": 1, "bond_lengths_ang": {"O": [1.97, 2.01, 2.08, 2.25], "species O": [2.14]}, "height_over_the_clean_face's_outermost_heavy_atom_ang": -1.1, "binding_energy_eV": {"r²SCAN": 1024.55, "HSE06": 1024.62, "PBEsol": 1024.46}, "shifts": [{"from": "the substrate's own line", "eV": {"r²SCAN": 0.48, "HSE06": 0.56, "PBEsol": 0.37}, "initial-state_part_in_r²SCAN_eV": 0.11, "final-state_part_in_r²SCAN_eV": 0.37}], "in_r²SCAN": {"bader_charge_without_and_with_the_hole_e": [1.34, 1.92], "correction_for_the_hole's_images_already_included_eV": 2.86}}, {"line": "Zn 2p3/2", "atom": "Zn6", "which_is": "surface Zn bonded to 3 O, and to O of the species", "atoms_like_it_with_itself": 1, "bond_lengths_ang": {"O": [1.93, 1.93, 1.94], "species O": [2.04]}, "height_over_the_clean_face's_outermost_heavy_atom_ang": -1.4, "binding_energy_eV": {"r²SCAN": 1024.23, "HSE06": 1024.28, "PBEsol": 1024.22}, "shifts": [{"from": "the substrate's own line", "eV": {"r²SCAN": 0.16, "HSE06": 0.22, "PBEsol": 0.13}, "initial-state_part_in_r²SCAN_eV": 0.0, "final-state_part_in_r²SCAN_eV": 0.16}], "in_r²SCAN": {"bader_charge_without_and_with_the_hole_e": [1.29, 1.89], "correction_for_the_hole's_images_already_included_eV": 2.85}}, {"line": "Zn 2p3/2", "atom": "Zn7", "which_is": "surface Zn bonded to 4 O", "atoms_like_it_with_itself": 1, "bond_lengths_ang": {"O": [1.96, 1.99, 1.99, 2.12]}, "height_over_the_clean_face's_outermost_heavy_atom_ang": -1.3, "binding_energy_eV": {"r²SCAN": 1024.73, "HSE06": 1024.8, "PBEsol": 1024.65}, "shifts": [{"from": "the substrate's own line", "eV": {"r²SCAN": 0.66, "HSE06": 0.74, "PBEsol": 0.56}, "initial-state_part_in_r²SCAN_eV": 0.44, "final-state_part_in_r²SCAN_eV": 0.22}], "in_r²SCAN": {"bader_charge_without_and_with_the_hole_e": [1.29, 1.86], "correction_for_the_hole's_images_already_included_eV": 2.82}}], "agreement_of_the_functionals": {"shifts_whose_sign_they_agree_on": 8, "shifts_whose_sign_they_disagree_on": 0, "their_mean_span": "0.17 eV, or 8% of the shifts' mean size"}, "clean_face's_top_atoms'_binding_energies_in_r²SCAN_eV": ["O bonded to H and 3 Zn, 0.0 Å deep: 534.63", "Zn bonded to 5 O, 1.1 Å deep: 1024.53", "Zn bonded to 4 O, 1.4 Å deep: 1024.38", "O bonded to 4 Zn, 1.7 Å deep: 533.29", "O bonded to 4 Zn, 2.1 Å deep: 533.06"], "structure": {"about": "In Å, with z along the outward normal. The atoms with lines are numbered, and the rest of the species and the slab's nearest atoms follow.", "cell_ang": [[11.174, 0.0, 0.0], [-5.587, 9.677, 0.0], [0.0, 0.0, 24.0]], "atoms": ["O1 0.00 0.00 0.00", "F2 -2.14 -0.40 2.64", "C3 -1.08 -0.38 0.48", "C4 -1.05 -0.80 1.98", "Zn5 0.34 1.14 -1.78", "Zn6 -2.41 -0.48 -2.08", "Zn7 0.39 -2.24 -1.96", "O -2.20 -0.52 -0.06", "F -1.00 -2.15 2.06", "F 0.02 -0.32 2.62", "O -4.29 -0.52 -2.49", "O -1.41 1.06 -2.68", "O -1.42 -2.03 -2.71", "O 1.37 -0.56 -2.39", "O 1.45 -3.84 -2.47", "O 1.42 2.72 -2.40", "O -0.61 -3.62 -0.70", "O -0.70 2.80 -0.66", "H -0.71 -3.50 0.25", "H -0.78 2.76 0.29", "Zn -2.24 -3.68 -2.02", "Zn -4.23 -0.53 -4.46", "Zn -2.25 2.71 -2.02", "Zn 1.41 -3.79 -4.47", "O -2.40 -0.51 -5.23", "Zn 1.39 -0.53 -4.41", "Zn -1.42 1.09 -4.63", "O 0.49 -2.15 -5.12", "Zn 0.31 -5.39 -1.80", "Zn -1.43 -2.11 -4.66", "Zn 0.30 4.34 -1.78", "Zn 1.39 2.71 -4.41", "Zn -5.33 1.09 -1.80", "Zn 3.35 -3.77 -2.07"]}, "run_times": ["the ground state of a slab in VASP, in PBEsol and then r²SCAN and then HSE06, with its answer to a field (119 atoms): 2,796 s on 16 vCPUs (AMD EPYC).", "a core hole of a slab in VASP, in PBEsol and then r²SCAN and then HSE06, 7 runs (119 atoms): 1,061 to 2,958 s each on 16 vCPUs (AMD EPYC, Intel Xeon)."]}